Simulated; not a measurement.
{"material": "amorphous SiO₂/largely crystalline HfO₂ with an oxide layer of 75% W and 25% Mo", "family": "dipole layers between amorphous silica and largely crystalline hafnia", "design": {"dopant": "W", "codopant": "Mo", "share": 25}, "added_cations_1e14_per_cm2": {"Mo": 1.81, "W": 5.44}, "method": "Learned potentials made this structure. NEP89 quenched the two films, and PET-MAD relaxed them, and then, with every mass set to 25 u, melted the middle of the stack at 5000 K, held it at 3200 K for 4.5 ps, cooled it to 1400 K in 9 ps and then to 100 K, and relaxed it. r²SCAN at 500 eV (PAW, Γ point, dipole correction) then relaxed it for up to 12 steps, towards 0.12 eV/Å. Atoms tagged 0 stayed where the potentials put them, and those tagged 2 moved as one body. The undoped stacks' and crystalline oxides' values were calculated beforehand in the DFT code, with the same PAW files. A threshold shift is the vacuum step of a blank, which is the same stack with a layer of HfO₂, less this stack's.", "check_against_measurements": "This method missed its check: for six elements, differences between mean shifts were 0.32 V off, where 0.25 was allowed and predicting no change gives 0.44. That supports a large change's direction, and not its size. The other quantities are unchecked. No measured shift was compared for Mo. No measured shift was compared for W.", "limits": "There is no silicon channel, gate metal or fixed charge, and the layer was put at the interface by hand. The potentials have no explicit long-range electrostatics. PET-MAD's energies favour large dipoles more than r²SCAN's do, so it probably exaggerates differences between layers. The slab's free faces can set its gap. The melt's height is fixed by an assumed volume for each oxide, which the added thickness mostly repeats.", "note": "This is one small glass. Its step scatters from glass to glass by 0.6 to 1.2 V, depending on the layer, so only the mean of many is a prediction. A state's shares are as the DFT code divides it among the atoms, and another division would give other shares.", "zero_of_the_shifts": "The blank only adds HfO₂ to HfO₂, which should shift nothing, yet its vacuum step lies 0.26 ± 0.05 V from that of the stack with no layer, for an unknown cause. So the zero of these shifts is unsure by about that much, and those from the blank were mostly more negative than the measured ones. This layer's mean shift is negative from the blank and positive from the stack with no layer, so the calculation doesn't show which way it moves a threshold.", "threshold_shift_of_all_cells_V": {"mean": -0.197, "standard_error": 0.074, "cells": 125, "mean_from_the_stack_with_no_layer": 0.069}, "r2SCAN": {"vacuum_step_hafnia_less_silica_eV": -0.718, "slab_gap_eV": 1.224, "highest_filled_state_shares": {"O": 0.46, "Si": 0.01, "Hf": 0.02, "W": 0.2, "Mo": 0.32}, "lowest_empty_state_shares": {"O": 0.37, "Si": 0.0, "Hf": 0.02, "W": 0.27, "Mo": 0.33}, "threshold_shift_V": -1.123, "largest_force_left_eV_per_angstrom": 0.154, "dopants": {"Mo": {"effective_coordination_number": 3.94, "oxygen_bond_angstrom": 1.814, "share_of_its_oxygens_on_Si": 0.33, "share_of_its_oxygens_on_Hf": 0.11}, "W": {"effective_coordination_number": 4.62, "oxygen_bond_angstrom": 1.841, "share_of_its_oxygens_on_Si": 0.11, "share_of_its_oxygens_on_Hf": 0.61}}, "Si_O_Si_bridges": 44, "oxygens_on_one_Si": 8, "O_O_bonds": 1}, "structure_from_the_learned_potentials": {"cell_angstrom": [10.5, 10.5, 31.0], "elements": "O Si O Si O O Si Si O Si O Si O O O O Si O O O O Si Si O O O Si O O O O O Si O O O O Si O O O O Si O O Si Si Si O O O Si O O Si O O O O O O Si Si O O O O O Si Si Si Si O Hf O O Hf O O O Hf Hf O O O Hf O Hf O Hf O O Hf O O O O Hf O O O O O Hf Hf O O Hf Hf O O Hf Hf O Hf O O Hf O O O O O O O O Hf O Hf O Hf O O O O O O Hf O O O Hf Hf Hf O O O W W O W O O O Mo O O O O O O O O O O O O O W O O W Mo O W O", "tags": "00111000011111000101011110011001010101110110101111110011011000000000001111222222211212111121222212111111212122222222212111122221112212121111211111111111111111111111111111111111", "positions_angstrom": [[10.264, 2.8, 5.487], [2.263, 7.018, 7.031], [4.333, 5.736, 12.523], [7.586, 0.804, 12.811], [3.666, 8.011, 10.868], [3.798, 2.827, 8.276], [10.419, 5.594, 7.526], [8.931, 3.667, 5.995], [3.517, 6.931, 6.028], [5.461, 6.652, 13.198], [5.286, 9.692, 9.548], [3.549, 2.653, 9.842], [7.842, 4.33, 11.71], [4.813, 1.754, 10.282], [2.628, 7.058, 8.611], [5.298, 7.05, 7.852], [6.586, 6.3, 8.444], [4.323, 10.332, 11.87], [7.691, 7.498, 8.509], [8.84, 6.584, 10.66], [1.378, 5.684, 6.848], [0.871, 3.507, 13.301], [3.854, 8.843, 12.227], [9.728, 2.41, 10.086], [0.405, 0.213, 10.944], [4.754, 1.205, 6.334], [3.985, 2.627, 6.672], [6.818, 0.531, 11.439], [0.703, 2.262, 12.322], [5.816, 10.239, 8.305], [1.142, 0.468, 6.117], [5.044, 8.194, 13.11], [9.658, 3.0, 8.557], [2.512, 8.875, 13.144], [2.437, 2.69, 6.123], [2.208, 4.316, 12.969], [10.167, 6.987, 8.303], [7.508, 5.814, 11.172], [3.746, 3.975, 10.731], [8.994, 10.405, 16.068], [7.506, 3.908, 5.209], [1.114, 8.23, 10.506], [5.356, 0.344, 10.739], [3.308, 9.922, 7.427], [1.732, 2.578, 17.594], [5.055, 7.336, 6.264], [0.362, 9.512, 9.9], [9.044, 7.521, 9.341], [6.444, 5.719, 9.954], [8.396, 2.166, 12.928], [9.327, 9.054, 9.723], [3.113, 4.98, 11.804], [1.452, 8.335, 6.523], [1.031, 9.946, 8.523], [2.385, 7.306, 10.175], [2.056, 2.094, 10.126], [5.306, 8.948, 6.041], [2.121, 5.937, 10.975], [6.882, 6.561, 12.453], [5.923, 6.235, 5.399], [10.247, 4.506, 8.709], [1.723, 9.815, 7.102], [6.281, 4.722, 5.97], [6.855, 5.044, 7.46], [4.933, 3.802, 6.042], [8.547, 2.899, 7.378], [9.44, 5.187, 6.305], [0.447, 2.175, 7.972], [0.943, 2.064, 6.402], [4.836, 10.209, 6.999], [0.604, 1.797, 10.787], [8.475, 3.773, 13.077], [2.133, 9.099, 18.731], [9.253, 6.415, 21.638], [0.613, 6.374, 25.728], [0.608, 8.816, 25.789], [9.362, 2.428, 25.366], [2.358, 6.424, 23.769], [4.108, 6.373, 25.726], [2.36, 1.176, 23.785], [2.359, 7.67, 25.358], [2.386, 0.645, 18.184], [0.991, 2.927, 14.821], [9.359, 9.148, 23.976], [8.268, 7.958, 14.858], [5.862, 2.428, 25.367], [6.268, 0.138, 19.982], [5.746, 1.2, 21.766], [7.592, 0.007, 22.136], [2.336, 5.915, 21.523], [5.856, 6.428, 23.768], [0.454, 2.555, 21.881], [0.612, 5.011, 24.251], [2.36, 3.894, 23.969], [7.61, 8.816, 25.791], [0.61, 3.573, 25.785], [4.808, 8.025, 20.928], [9.359, 7.672, 25.359], [4.359, 2.691, 21.664], [3.405, 5.893, 19.633], [8.651, 2.479, 19.618], [3.938, 2.264, 18.778], [6.083, 2.613, 19.805], [4.241, 3.95, 20.056], [4.11, 10.263, 24.267], [0.491, 10.383, 22.113], [9.362, 6.424, 23.772], [9.434, 1.41, 21.744], [7.611, 10.264, 24.269], [5.861, 3.899, 23.972], [7.611, 1.131, 25.744], [2.36, 2.426, 25.367], [0.61, 10.263, 24.268], [9.364, 3.894, 23.967], [7.613, 5.01, 24.248], [0.613, 1.129, 25.744], [4.108, 8.814, 25.787], [8.979, 0.77, 18.168], [4.111, 1.128, 25.742], [2.102, 10.466, 16.164], [4.234, 5.383, 22.102], [0.48, 5.479, 22.097], [9.446, 2.46, 16.991], [5.861, 9.152, 23.979], [7.613, 3.573, 25.782], [5.86, 1.18, 23.785], [5.859, 7.67, 25.358], [1.952, 7.794, 20.87], [7.853, 9.147, 20.57], [0.356, 4.962, 16.854], [4.11, 5.01, 24.25], [2.359, 9.149, 23.976], [7.627, 5.155, 22.109], [9.361, 1.175, 23.786], [7.537, 6.619, 17.017], [7.608, 6.376, 25.722], [4.138, 0.185, 22.152], [2.351, 1.938, 21.784], [9.704, 8.088, 20.548], [8.914, 5.047, 20.064], [4.109, 3.571, 25.783], [0.778, 9.467, 20.294], [3.612, 7.892, 19.377], [5.935, 6.572, 21.625], [6.102, 4.957, 20.204], [4.354, 10.236, 18.463], [7.607, 7.732, 22.018], [7.65, 3.81, 20.485], [5.5, 1.176, 18.587], [5.004, 3.425, 14.535], [0.474, 3.288, 16.566], [4.72, 1.313, 16.54], [7.98, 9.346, 18.352], [4.125, 9.951, 14.732], [6.074, 4.477, 15.309], [2.392, 3.88, 20.834], [9.319, 0.078, 20.161], [6.558, 0.763, 14.116], [5.007, 7.573, 17.89], [7.661, 2.656, 21.94], [0.463, 8.737, 14.726], [6.269, 9.284, 16.328], [8.679, 10.118, 13.114], [7.008, 7.419, 19.618], [0.368, 0.264, 18.267], [2.829, 7.732, 15.889], [6.95, 1.232, 17.53], [5.603, 6.203, 14.766], [2.309, 9.093, 15.028], [5.947, 4.18, 16.981], [7.726, 4.168, 14.478], [6.792, 7.892, 17.855], [5.525, 0.142, 15.504], [9.983, 4.34, 13.244], [9.24, 9.332, 14.695], [2.083, 0.76, 20.199]]}, "structure_after_r2SCAN": {"cell_angstrom": [10.5, 10.5, 31.0], "elements": "O Si O Si O O Si Si O Si O Si O O O O Si O O O O Si Si O O O Si O O O O O Si O O O O Si O O O O Si O O Si Si Si O O O Si O O Si O O O O O O Si Si O O O O O Si Si Si Si O Hf O O Hf O O O Hf Hf O O O Hf O Hf O Hf O O Hf O O O O Hf O O O O O Hf Hf O O Hf Hf O O Hf Hf O Hf O O Hf O O O O O O O O Hf O Hf O Hf O O O O O O Hf O O O Hf Hf Hf O O O W W O W O O O Mo O O O O O O O O O O O O O W O O W Mo O W O", "tags": "00111000011111000101011110011001010101110110101111110011011000000000001111222222211212111121222212111111212122222222212111122221112212121111211111111111111111111111111111111111", "positions_angstrom": [[10.264, 2.8, 5.487], [2.263, 7.018, 7.031], [4.291, 5.735, 12.51], [7.452, 0.781, 13.084], [3.661, 7.992, 10.852], [3.798, 2.827, 8.276], [10.419, 5.594, 7.526], [8.931, 3.667, 5.995], [3.517, 6.931, 6.028], [5.412, 6.661, 13.198], [5.364, 9.73, 9.586], [3.536, 2.634, 9.848], [7.798, 4.325, 11.791], [4.813, 1.75, 10.261], [2.628, 7.058, 8.611], [5.298, 7.05, 7.852], [6.586, 6.3, 8.444], [4.207, 10.329, 11.826], [7.691, 7.498, 8.509], [8.823, 6.555, 10.66], [1.378, 5.684, 6.848], [0.837, 3.484, 13.349], [3.796, 8.833, 12.228], [9.728, 2.401, 10.076], [0.399, 0.202, 10.944], [4.754, 1.205, 6.334], [3.985, 2.627, 6.672], [6.705, 0.57, 11.661], [0.715, 2.265, 12.321], [5.816, 10.239, 8.305], [1.142, 0.468, 6.117], [5.004, 8.203, 13.095], [9.658, 3.0, 8.557], [2.436, 8.81, 13.083], [2.437, 2.69, 6.123], [2.154, 4.331, 13.006], [10.167, 6.987, 8.303], [7.486, 5.79, 11.197], [3.687, 3.938, 10.765], [8.911, 10.097, 16.137], [7.506, 3.908, 5.209], [1.098, 8.207, 10.481], [5.34, 0.37, 10.822], [3.308, 9.922, 7.427], [1.527, 2.382, 17.704], [5.055, 7.336, 6.264], [0.357, 9.503, 9.903], [9.04, 7.507, 9.356], [6.458, 5.686, 9.939], [8.32, 2.139, 13.055], [9.324, 9.042, 9.718], [3.066, 4.962, 11.831], [1.452, 8.335, 6.523], [1.031, 9.946, 8.523], [2.379, 7.289, 10.182], [2.045, 2.053, 10.102], [5.306, 8.948, 6.041], [2.098, 5.914, 10.96], [6.821, 6.582, 12.421], [5.923, 6.235, 5.399], [10.247, 4.506, 8.709], [1.723, 9.815, 7.102], [6.281, 4.722, 5.97], [6.855, 5.044, 7.46], [4.933, 3.802, 6.042], [8.547, 2.899, 7.378], [9.44, 5.187, 6.305], [0.447, 2.175, 7.972], [0.943, 2.064, 6.402], [4.836, 10.209, 6.999], [0.599, 1.784, 10.799], [8.425, 3.742, 13.166], [1.854, 8.816, 18.661], [8.953, 6.101, 21.539], [0.31, 6.077, 25.655], [0.305, 8.519, 25.716], [9.06, 2.131, 25.294], [2.056, 6.126, 23.696], [3.806, 6.076, 25.653], [2.057, 0.879, 23.712], [2.056, 7.372, 25.285], [2.138, 0.372, 18.161], [0.933, 2.895, 14.862], [9.056, 8.851, 23.903], [8.343, 7.657, 14.803], [5.559, 2.131, 25.294], [5.982, -0.118, 19.858], [5.463, 0.854, 21.663], [7.296, -0.298, 22.065], [2.048, 5.593, 21.405], [5.554, 6.13, 23.696], [0.22, 2.21, 21.883], [0.309, 4.714, 24.178], [2.057, 3.597, 23.897], [7.308, 8.519, 25.718], [0.308, 3.276, 25.713], [4.508, 7.715, 20.775], [9.057, 7.375, 25.287], [4.188, 2.412, 21.553], [3.088, 5.558, 19.513], [8.49, 2.161, 19.661], [3.686, 1.857, 18.877], [5.958, 2.478, 19.471], [3.998, 3.642, 19.93], [3.807, 9.966, 24.194], [0.165, 10.043, 22.064], [9.06, 6.127, 23.699], [9.165, 1.121, 21.653], [7.308, 9.967, 24.197], [5.559, 3.602, 23.899], [7.308, 0.834, 25.671], [2.058, 2.129, 25.294], [0.307, 9.966, 24.195], [9.061, 3.597, 23.895], [7.311, 4.713, 24.176], [0.311, 0.832, 25.671], [3.805, 8.517, 25.715], [8.746, 0.5, 18.116], [3.808, 0.831, 25.67], [1.834, 10.412, 16.137], [3.922, 5.128, 22.046], [0.188, 5.188, 22.021], [9.315, 2.205, 16.949], [5.558, 8.855, 23.907], [7.311, 3.276, 25.709], [5.558, 0.883, 23.712], [5.556, 7.373, 25.285], [1.68, 7.474, 20.768], [7.586, 8.841, 20.483], [0.134, 4.736, 17.028], [3.807, 4.713, 24.178], [2.056, 8.852, 23.904], [7.333, 4.836, 22.041], [9.058, 0.878, 23.713], [7.318, 6.308, 16.915], [7.306, 6.079, 25.649], [3.833, -0.098, 22.092], [2.128, 1.645, 21.711], [9.429, 7.768, 20.498], [8.575, 4.761, 19.963], [3.807, 3.274, 25.71], [0.502, 9.162, 20.227], [3.316, 7.56, 19.228], [5.64, 6.297, 21.535], [5.781, 4.71, 20.176], [4.084, 9.87, 18.216], [7.317, 7.42, 21.952], [7.342, 3.49, 20.397], [5.238, 0.833, 18.336], [5.048, 3.477, 14.403], [0.324, 3.092, 16.621], [4.373, 1.362, 16.548], [7.758, 9.04, 18.33], [4.024, 9.903, 14.818], [6.03, 4.482, 15.333], [2.153, 3.547, 20.768], [9.055, -0.239, 20.11], [6.542, 0.741, 14.413], [4.798, 7.191, 17.841], [7.315, 2.344, 21.86], [0.426, 8.76, 14.554], [6.126, 8.945, 16.341], [8.541, 10.055, 13.211], [6.758, 7.139, 19.553], [0.132, 0.017, 18.284], [2.696, 7.711, 15.886], [6.831, 1.034, 17.321], [5.536, 6.199, 14.751], [2.344, 9.112, 14.993], [5.691, 4.07, 16.948], [7.73, 4.189, 14.574], [6.558, 7.592, 17.75], [5.459, 0.062, 15.863], [9.946, 4.296, 13.256], [9.177, 9.133, 14.691], [1.811, 0.422, 20.2]]}, "run_times": ["melt and quench of 2 cells with the learned potential PET-MAD, 64 runs (176 atoms): 2,081 to 5,469 s each on 4 vCPUs (AMD EPYC, Intel Xeon).", "r²SCAN relaxation, 127 runs (176 atoms): 154 to 815 s each on 16 vCPUs (AMD EPYC, Intel Xeon).", "HSE06 single point, 4 runs (176 atoms): 682 to 804 s each on 16 vCPUs (AMD EPYC, Intel Xeon)."]}